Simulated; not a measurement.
{"formula": "ZnV2O6", "space_group": "C2/m", "property": "band gap", "method": {"name": "HSE06, without phonons or spin–orbit coupling, but for the values that name the coupling", "program": "dft", "known_error": "In our tests on 25 oxides of early transition metals to which it gave 2 to 4 eV, HSE06 missed the measured gap, mostly an edge of absorption, by 0.4 eV on average, and was usually too wide."}, "notes": ["HSE06's band edges were sought on its k-mesh, at points where the ground state's bands lie at or near their edges, and where its own levels pointed to a narrower gap. So a place that symmetry doesn't fix is usually taken from those bands, and is only rough.", "Coordinates of k are in the reciprocal axes of the conventional cell.", "The remaining notes are on the crystal's structure and ground state.", "A measured crystal that otherwise matches it is reported with a distortion to a lower symmetry, which the calculated one lacks."], "values": {"band_gap_eV": 3.82, "gap_type": "indirect", "valence_top_at": "zone-boundary point k = (0.5, 0.5, −0.5)", "conduction_bottom_at": "near k = (0.53, 0.38, −0.52)", "least_direct_gap_eV": 3.85, "least_direct_gap_at": "near k = (0.5, 0.41, −0.55)", "band_gap_with_spin_orbit_eV": 3.82}, "measured": ["The measured optical gap is 2.09 eV, from a Tauc plot for an indirect gap, at an unstated temperature, by diffuse reflectance, on a powder, for the crystal whose published structure has space group C2 (Lakshminarasimhan et al., Journal of Solid State Chemistry, 2022).", "A measured optical gap includes the effect of vibrations, which usually narrow it, by as much as 1 eV in the widest gaps. The exciton's binding lowers it too, and only some calculations include that. It can lie above a calculated one where the gap is indirect or forbidden, or where it is read from a Tauc plot, which depends on the kind of transition that is assumed.", "Measured: smallest direct gap 2.6 eV (powder, diffuse reflectance)."], "structure": {"cell": {"a": 9.264, "b": 3.478, "c": 6.633, "beta": 110.33}, "sites": [["Zn", "2a", 0, 0, 0], ["V", "4i", 0.1959, 0, 0.6607], ["O", "4i", 0.0379, 0, 0.7276], ["O", "4i", 0.3058, 0, 0.4324], ["O", "4i", 0.3458, 0, 0.8887]], "relaxed_in": "r²SCAN", "starting_structure": "a calculated one from the Alexandria database"}, "ground_state": {"method": "r²SCAN", "program": "dft", "energy_above_hull_meV_per_atom": 4, "band_gap_eV": 2.62, "magnetic_order": "none"}, "notes_on_the_results": {"notes": ["At their nearest, the two edges' k-points lie 0.21 Å⁻¹ apart.", "Spin–orbit coupling doesn't change the gap in r²SCAN on this structure, and so is taken not to change HSE06's."]}, "run_times": {"this_property": ["HSE06 single point with band energies (9 atoms, 108 k-points, bands at 6 k-points): 15 s on 16 vCPUs (AMD EPYC).", "r²SCAN+SOC single point with band energies (9 atoms, 108 k-points, with a search for the band edges over many further k-points): 9 s on 16 vCPUs (AMD EPYC).", "Together these used 6.4 vCPU-minutes.", "Of these, the runs added for a study of the band edges with spin–orbit coupling (methods run: r²SCAN+SOC) used 2.4 vCPU-minutes.", "A calculation may also rest on runs that weren't added for it."]}}